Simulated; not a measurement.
{"material": "amorphous Sr₀.₆Ti₀.₄O₁.₄ on 4H-SiC", "family": "amorphous insulators on GaN and silicon carbide", "design": {"channel": "4H-SiC", "host": "Sr", "guest": "Ti", "share": 0.4, "nitrogen": 0}, "what": "one periodic stack of amorphous Sr₀.₆Ti₀.₄O₁.₄ and 4H-SiC(0001), with two interfaces", "formula": "Sr24Ti16C120H24O68Si120", "method": "Quenched from the melt with the learned potential PET-MAD, and partly relaxed in r²SCAN with the channel's inner planes held. The barriers use this stack's line-up, HSE06 edges for the channel, and dielectric-dependent PBE0 edges for the vibrating glass. The channel is two mirrored halves, whose backs are capped with hydrogen and face each other across a gap.", "check_against_measurements": {"summary": "Barriers for holes were compared with 18 photoemission values from three groups, mostly of simple oxides on GaN. A change of insulator within one group's values was 0.63 eV off, against 1.03 eV for predicting no change, but among the metal oxides alone it was hardly better than predicting no change. Barriers for electrons failed the same check (1.6 eV off, no better than no change), and oxynitrides, the interface's own dipole and the other properties are unchecked.", "properties": {"barrier for holes": {"bar": "missed, with an error in a change of 0.63 eV, where 0.5 was allowed and predicting no change gives 1.03", "least_change_taken_as_resolved": "0.65 eV"}}, "failed": {"barrier for electrons": "an error in a change of 1.63 eV, against a bar of 0.50 and 1.60 for predicting no change"}}, "known_limit": "Against 12 measured cases on GaN and SiC, ten of this method's conduction edges were within about 0.8 eV, as often high as low. MgO's was about 3 eV too low, and that of an oxide of Al and Ti 1.5 eV too high. So a change in the barrier for electrons between insulators was no better than predicting none.", "caveats": ["By our own rule, a cell is partly crystallised if its cations' strongest Bragg peak is over half a perfect crystal's. Glassy ones have 0.15 to 0.4 of it, and some lie between.", "The hybrid's gaps of these glasses can miss those of real films by about 2 eV either way. Silica's is 9.9 eV against a measured 8.9 (Afanas'ev and Stesmans, 2000), and MgO's barriers on GaN are 2.3 eV for holes and 0.1 for electrons, against a measured 1.2 and 2.8 (Supardan and colleagues, 2019)."], "quench_ps": 13.8, "partly_crystallised": false, "strongest_bragg_peak_of_the_cations": 0.2, "barriers_ev": {"electrons": 0.924, "holes": 1.776}, "r2scan_gap_at_one_k_point_ev": 1.5, "largest_force_left_ev_angstrom": 0.1, "structure_from_learned_potential": {"lattice_angstrom": [[9.228, 5.328, 0.0], [-9.228, 5.328, 0.0], [0.0, 0.0, 49.628]], "sites_fractional": [["Si", 0.001, 0.5041, 0.5519], ["Si", 0.1768, 0.8397, 0.5518], ["Si", 0.008, 0.0021, 0.5522], ["Si", 0.1699, 0.3406, 0.5523], ["Si", 0.3355, 0.6656, 0.5515], ["Si", 0.3399, 0.1699, 0.5523], ["Si", 0.4951, 0.4967, 0.5531], ["Si", 0.6671, 0.8308, 0.5515], ["Si", 0.5024, 0.9999, 0.5523], ["Si", 0.6685, 0.336, 0.5538], ["Si", 0.8353, 0.6696, 0.5536], ["Si", 0.8361, 0.1689, 0.55], ["C", 0.1692, 0.6691, 0.5396], ["C", 0.3391, 0.0044, 0.5389], ["C", 0.1715, 0.1713, 0.5407], ["C", 0.3342, 0.5012, 0.5384], ["C", 0.5023, 0.8337, 0.5396], ["C", 0.5028, 0.3347, 0.5398], ["C", 0.6663, 0.6649, 0.5402], ["C", 0.8372, 0.9994, 0.5397], ["C", 0.6681, 0.1681, 0.5399], ["C", 0.8347, 0.5026, 0.5402], ["C", 0.0054, 0.8352, 0.5402], ["C", 0.0018, 0.3372, 0.5393], ["Si", 0.1667, 0.6669, 0.5014], ["Si", 0.3345, 0.0011, 0.5012], ["Si", 0.1678, 0.1677, 0.5018], ["Si", 0.3335, 0.5001, 0.5012], ["Si", 0.5003, 0.8332, 0.5014], ["Si", 0.5005, 0.3335, 0.5018], ["Si", 0.6663, 0.6659, 0.5019], ["Si", 0.8339, 0.9994, 0.5013], ["Si", 0.6663, 0.1671, 0.5016], ["Si", 0.8332, 0.5004, 0.5019], ["Si", 0.0008, 0.8334, 0.5017], ["Si", 0.0005, 0.3345, 0.5012], ["C", 0.1667, 0.5, 0.4889], ["C", 0.3333, 0.8333, 0.4889], ["C", 0.1667, 1.0, 0.4889], ["C", 0.3333, 0.3333, 0.4889], ["C", 0.5, 0.6667, 0.4889], ["C", 0.5, 0.1667, 0.4889], ["C", 0.6667, 0.5, 0.4889], ["C", 0.8333, 0.8333, 0.4889], ["C", 0.6667, 1.0, 0.4889], ["C", 0.8333, 0.3333, 0.4889], ["C", 0.0, 0.6667, 0.4889], ["C", 0.0, 0.1667, 0.4889], ["Si", 0.1667, 0.5, 0.4507], ["Si", 0.3333, 0.8333, 0.4507], ["Si", 0.1667, 1.0, 0.4507], ["Si", 0.3333, 0.3333, 0.4507], ["Si", 0.5, 0.6667, 0.4507], ["Si", 0.5, 0.1667, 0.4507], ["Si", 0.6667, 0.5, 0.4507], ["Si", 0.8333, 0.8333, 0.4507], ["Si", 0.6667, 1.0, 0.4507], ["Si", 0.8333, 0.3333, 0.4507], ["Si", 0.0, 0.6667, 0.4507], ["Si", 0.0, 0.1667, 0.4507], ["C", 0.1667, 0.6667, 0.438], ["C", 0.3333, 0.0, 0.438], ["C", 0.1667, 0.1667, 0.438], ["C", 0.3333, 0.5, 0.438], ["C", 0.5, 0.8333, 0.438], ["C", 0.5, 0.3333, 0.438], ["C", 0.6667, 0.6667, 0.438], ["C", 0.8333, 0.0, 0.438], ["C", 0.6667, 0.1667, 0.438], ["C", 0.8333, 0.5, 0.438], ["C", 0.0, 0.8333, 0.438], ["C", 0.0, 0.3333, 0.438], ["Si", 0.1667, 0.6667, 0.4], ["Si", 0.3333, 0.0, 0.4], ["Si", 0.1667, 0.1667, 0.4], ["Si", 0.3333, 0.5, 0.4], ["Si", 0.5, 0.8333, 0.4], ["Si", 0.5, 0.3333, 0.4], ["Si", 0.6667, 0.6667, 0.4], ["Si", 0.8333, 0.0, 0.4], ["Si", 0.6667, 0.1667, 0.4], ["Si", 0.8333, 0.5, 0.4], ["Si", 0.0, 0.8333, 0.4], ["Si", 0.0, 0.3333, 0.4], ["C", 1.0, 0.5, 0.3874], ["C", 0.1667, 0.8333, 0.3874], ["C", 0.0, 0.0, 0.3874], ["C", 0.1667, 0.3333, 0.3874], ["C", 0.3333, 0.6667, 0.3874], ["C", 0.3333, 0.1667, 0.3874], ["C", 0.5, 0.5, 0.3874], ["C", 0.6667, 0.8333, 0.3874], ["C", 0.5, 1.0, 0.3874], ["C", 0.6667, 0.3333, 0.3874], ["C", 0.8333, 0.6667, 0.3874], ["C", 0.8333, 0.1667, 0.3874], ["Si", 1.0, 0.5, 0.3493], ["Si", 0.1667, 0.8333, 0.3493], ["Si", 0.0, 0.0, 0.3493], ["Si", 0.1667, 0.3333, 0.3493], ["Si", 0.3333, 0.6667, 0.3493], ["Si", 0.3333, 0.1667, 0.3493], ["Si", 0.5, 0.5, 0.3493], ["Si", 0.6667, 0.8333, 0.3493], ["Si", 0.5, 1.0, 0.3493], ["Si", 0.6667, 0.3333, 0.3493], ["Si", 0.8333, 0.6667, 0.3493], ["Si", 0.8333, 0.1667, 0.3493], ["C", 0.1667, 0.6667, 0.3365], ["C", 0.3333, 0.0, 0.3365], ["C", 0.1667, 0.1667, 0.3365], ["C", 0.3333, 0.5, 0.3365], ["C", 0.5, 0.8333, 0.3365], ["C", 0.5, 0.3333, 0.3365], ["C", 0.6667, 0.6667, 0.3365], ["C", 0.8333, 0.0, 0.3365], ["C", 0.6667, 0.1667, 0.3365], ["C", 0.8333, 0.5, 0.3365], ["C", 0.0, 0.8333, 0.3365], ["C", 0.0, 0.3333, 0.3365], ["H", 0.1667, 0.6667, 0.315], ["H", 0.3333, 0.0, 0.315], ["H", 0.1667, 0.1667, 0.315], ["H", 0.3333, 0.5, 0.315], ["H", 0.5, 0.8333, 0.315], ["H", 0.5, 0.3333, 0.315], ["H", 0.6667, 0.6667, 0.315], ["H", 0.8333, 0.0, 0.315], ["H", 0.6667, 0.1667, 0.315], ["H", 0.8333, 0.5, 0.315], ["H", 0.0, 0.8333, 0.315], ["H", 0.0, 0.3333, 0.315], ["Si", 0.9981, 0.4999, 0.9994], ["Si", 0.1677, 0.8406, 0.9978], ["Si", 0.0009, 0.0003, 0.0077], ["Si", 0.1626, 0.3295, 0.9995], ["Si", 0.3312, 0.6707, 0.001], ["Si", 0.3436, 0.1727, 0.0004], ["Si", 0.4945, 0.5037, 0.9976], ["Si", 0.6629, 0.8325, 0.9988], ["Si", 0.5005, 0.0074, 0.0012], ["Si", 0.6712, 0.3385, 0.0002], ["Si", 0.8309, 0.6673, 0.9979], ["Si", 0.835, 0.1707, 0.0001], ["C", 0.164, 0.6706, 0.0118], ["C", 0.3331, 0.0023, 0.0131], ["C", 0.1702, 0.1668, 0.0129], ["C", 0.3283, 0.5004, 0.0123], ["C", 0.501, 0.8377, 0.0127], ["C", 0.5043, 0.3409, 0.0125], ["C", 0.6653, 0.6688, 0.0115], ["C", 0.8322, 0.0007, 0.0117], ["C", 0.6688, 0.1698, 0.0132], ["C", 0.835, 0.5046, 0.0126], ["C", 0.9985, 0.8324, 0.0126], ["C", 0.9997, 0.3342, 0.013], ["Si", 0.166, 0.6673, 0.0502], ["Si", 0.3333, 0.0, 0.0508], ["Si", 0.1683, 0.1674, 0.0515], ["Si", 0.3324, 0.5002, 0.0503], ["Si", 0.5001, 0.8336, 0.0507], ["Si", 0.5014, 0.3354, 0.0504], ["Si", 0.6658, 0.6663, 0.0499], ["Si", 0.832, 0.9997, 0.0512], ["Si", 0.6671, 0.1677, 0.051], ["Si", 0.8333, 0.5008, 0.0504], ["Si", 0.9998, 0.832, 0.0512], ["Si", 0.0001, 0.3343, 0.0507], ["C", 0.1667, 0.5, 0.0633], ["C", 0.3333, 0.8333, 0.0633], ["C", 0.1667, 1.0, 0.0633], ["C", 0.3333, 0.3333, 0.0633], ["C", 0.5, 0.6667, 0.0633], ["C", 0.5, 0.1667, 0.0633], ["C", 0.6667, 0.5, 0.0633], ["C", 0.8333, 0.8333, 0.0633], ["C", 0.6667, 1.0, 0.0633], ["C", 0.8333, 0.3333, 0.0633], ["C", 0.0, 0.6667, 0.0633], ["C", 0.0, 0.1667, 0.0633], ["Si", 0.1667, 0.5, 0.1015], ["Si", 0.3333, 0.8333, 0.1015], ["Si", 0.1667, 1.0, 0.1015], ["Si", 0.3333, 0.3333, 0.1015], ["Si", 0.5, 0.6667, 0.1015], ["Si", 0.5, 0.1667, 0.1015], ["Si", 0.6667, 0.5, 0.1015], ["Si", 0.8333, 0.8333, 0.1015], ["Si", 0.6667, 1.0, 0.1015], ["Si", 0.8333, 0.3333, 0.1015], ["Si", 0.0, 0.6667, 0.1015], ["Si", 0.0, 0.1667, 0.1015], ["C", 0.1667, 0.6667, 0.1142], ["C", 0.3333, 0.0, 0.1142], ["C", 0.1667, 0.1667, 0.1142], ["C", 0.3333, 0.5, 0.1142], ["C", 0.5, 0.8333, 0.1142], ["C", 0.5, 0.3333, 0.1142], ["C", 0.6667, 0.6667, 0.1142], ["C", 0.8333, 0.0, 0.1142], ["C", 0.6667, 0.1667, 0.1142], ["C", 0.8333, 0.5, 0.1142], ["C", 0.0, 0.8333, 0.1142], ["C", 0.0, 0.3333, 0.1142], ["Si", 0.1667, 0.6667, 0.1522], ["Si", 0.3333, 0.0, 0.1522], ["Si", 0.1667, 0.1667, 0.1522], ["Si", 0.3333, 0.5, 0.1522], ["Si", 0.5, 0.8333, 0.1522], ["Si", 0.5, 0.3333, 0.1522], ["Si", 0.6667, 0.6667, 0.1522], ["Si", 0.8333, 0.0, 0.1522], ["Si", 0.6667, 0.1667, 0.1522], ["Si", 0.8333, 0.5, 0.1522], ["Si", 0.0, 0.8333, 0.1522], ["Si", 0.0, 0.3333, 0.1522], ["C", 1.0, 0.5, 0.1648], ["C", 0.1667, 0.8333, 0.1648], ["C", 0.0, 0.0, 0.1648], ["C", 0.1667, 0.3333, 0.1648], ["C", 0.3333, 0.6667, 0.1648], ["C", 0.3333, 0.1667, 0.1648], ["C", 0.5, 0.5, 0.1648], ["C", 0.6667, 0.8333, 0.1648], ["C", 0.5, 1.0, 0.1648], ["C", 0.6667, 0.3333, 0.1648], ["C", 0.8333, 0.6667, 0.1648], ["C", 0.8333, 0.1667, 0.1648], ["Si", 1.0, 0.5, 0.2029], ["Si", 0.1667, 0.8333, 0.2029], ["Si", 0.0, 0.0, 0.2029], ["Si", 0.1667, 0.3333, 0.2029], ["Si", 0.3333, 0.6667, 0.2029], ["Si", 0.3333, 0.1667, 0.2029], ["Si", 0.5, 0.5, 0.2029], ["Si", 0.6667, 0.8333, 0.2029], ["Si", 0.5, 1.0, 0.2029], ["Si", 0.6667, 0.3333, 0.2029], ["Si", 0.8333, 0.6667, 0.2029], ["Si", 0.8333, 0.1667, 0.2029], ["C", 0.1667, 0.6667, 0.2156], ["C", 0.3333, 0.0, 0.2156], ["C", 0.1667, 0.1667, 0.2156], ["C", 0.3333, 0.5, 0.2156], ["C", 0.5, 0.8333, 0.2156], ["C", 0.5, 0.3333, 0.2156], ["C", 0.6667, 0.6667, 0.2156], ["C", 0.8333, 0.0, 0.2156], ["C", 0.6667, 0.1667, 0.2156], ["C", 0.8333, 0.5, 0.2156], ["C", 0.0, 0.8333, 0.2156], ["C", 0.0, 0.3333, 0.2156], ["H", 0.1667, 0.6667, 0.2372], ["H", 0.3333, 0.0, 0.2372], ["H", 0.1667, 0.1667, 0.2372], ["H", 0.3333, 0.5, 0.2372], ["H", 0.5, 0.8333, 0.2372], ["H", 0.5, 0.3333, 0.2372], ["H", 0.6667, 0.6667, 0.2372], ["H", 0.8333, 0.0, 0.2372], ["H", 0.6667, 0.1667, 0.2372], ["H", 0.8333, 0.5, 0.2372], ["H", 0.0, 0.8333, 0.2372], ["H", 0.0, 0.3333, 0.2372], ["O", 0.6398, 0.7113, 0.7326], ["Ti", 0.5439, 0.1882, 0.6615], ["Ti", 0.4146, 0.3447, 0.8988], ["Ti", 0.9713, 0.5353, 0.7725], ["Sr", 0.6457, 0.513, 0.6157], ["Sr", 0.0181, 0.2384, 0.8828], ["O", 0.8383, 0.675, 0.9656], ["Sr", 0.0793, 0.8012, 0.8261], ["O", 0.1585, 0.8556, 0.9658], ["O", 0.182, 0.8842, 0.7209], ["O", 0.6594, 0.3211, 0.8403], ["Sr", 0.9203, 0.7408, 0.7316], ["Ti", 0.4916, 0.8547, 0.9511], ["O", 0.1265, 0.188, 0.8376], ["O", 0.4009, 0.3539, 0.8123], ["O", 0.8412, 0.1615, 0.5833], ["O", 0.1438, 0.8772, 0.8762], ["O", 0.963, 0.1947, 0.7835], ["O", 0.3405, 0.6639, 0.6883], ["O", 0.1492, 0.2977, 0.9679], ["Sr", 0.0263, 0.7475, 0.6178], ["O", 0.48, 0.5145, 0.9659], ["O", 0.8545, 0.5242, 0.6383], ["O", 0.1688, 0.3602, 0.5849], ["O", 0.9025, 0.4945, 0.7388], ["O", 0.9088, 0.9678, 0.7426], ["O", 0.3306, 0.657, 0.5843], ["O", 0.9681, 0.3778, 0.919], ["O", 0.6615, 0.1834, 0.9249], ["O", 0.3428, 0.161, 0.5861], ["Sr", 0.6779, 0.2154, 0.7278], ["O", 0.1852, 0.2789, 0.7468], ["O", 0.0506, 0.5675, 0.6813], ["Sr", 0.1464, 0.094, 0.9403], ["O", 0.6848, 0.3301, 0.9675], ["O", 0.0098, 0.5101, 0.5861], ["Sr", 0.8861, 0.0435, 0.8214], ["O", 0.7465, 0.2845, 0.6727], ["O", 0.9976, 0.7126, 0.7796], ["O", 0.3376, 0.6933, 0.9679], ["O", 0.4984, 0.0151, 0.9677], ["O", 0.364, 0.117, 0.9175], ["O", 0.2388, 0.3095, 0.91], ["Sr", 0.2815, 0.2955, 0.6216], ["Ti", 0.3512, 0.0193, 0.6066], ["Ti", 0.5127, 0.2095, 0.9407], ["O", 0.9892, 0.485, 0.9667], ["O", 0.977, 0.0103, 0.9011], ["Ti", 0.1637, 0.5209, 0.6056], ["O", 0.2239, 0.6663, 0.6322], ["O", 0.204, 0.8601, 0.5847], ["O", 0.8761, 0.2316, 0.8447], ["O", 0.8862, 0.8345, 0.8473], ["O", 0.838, 0.678, 0.5859], ["O", 0.4569, 0.1492, 0.7532], ["Sr", 0.2904, 0.1452, 0.7223], ["O", 0.4525, 0.1091, 0.6918], ["O", 0.7858, 0.5992, 0.6888], ["Sr", 0.6579, 0.6468, 0.9317], ["O", 0.8578, 0.6956, 0.8999], ["Ti", 0.8392, 0.3706, 0.8315], ["Sr", 0.708, 0.5558, 0.859], ["O", 0.473, 0.4813, 0.585], ["Sr", 0.4041, 0.0197, 0.8787], ["Sr", 0.8107, 0.2946, 0.618], ["Ti", 0.7121, 0.8998, 0.7293], ["Sr", 0.9115, 0.1623, 0.6757], ["Sr", 0.5776, 0.6526, 0.6866], ["O", 0.0066, 0.0047, 0.586], ["O", 0.4955, 0.3103, 0.6472], ["Sr", 0.5471, 0.2589, 0.7949], ["O", 0.7235, 0.9209, 0.693], ["O", 0.3982, 0.2416, 0.8679], ["Sr", 0.0126, 0.6703, 0.934], ["O", 0.3647, 0.1819, 0.9682], ["O", 0.503, 0.0466, 0.6357], ["Ti", 0.3029, 0.2045, 0.8353], ["O", 0.1776, 0.3609, 0.6811], ["O", 0.5087, 0.5284, 0.8888], ["O", 0.8212, 0.0245, 0.6319], ["O", 0.5625, 0.3811, 0.9245], ["Ti", 0.8424, 0.0037, 0.5981], ["O", 0.6751, 0.8415, 0.5854], ["Ti", 0.9691, 0.8646, 0.8814], ["Sr", 0.2629, 0.8428, 0.6785], ["Ti", 0.9906, 0.1632, 0.7495], ["Sr", 0.2088, 0.3862, 0.793], ["Ti", 0.2424, 0.5271, 0.6619], ["O", 0.0864, 0.3852, 0.6325], ["Sr", 0.4919, 0.8081, 0.62], ["O", 0.4926, 0.9898, 0.5853], ["O", 0.6723, 0.3392, 0.5863], ["O", 0.9429, 0.554, 0.843], ["Ti", 0.8622, 0.5, 0.6738], ["O", 0.8376, 0.1687, 0.9672], ["O", 0.6009, 0.967, 0.7443], ["Sr", 0.2314, 0.4868, 0.9377], ["O", 0.2289, 0.979, 0.6339], ["O", 0.1564, 0.5614, 0.7707], ["O", 0.3136, 0.0496, 0.8224], ["O", 0.9149, 0.2268, 0.7236], ["Sr", 0.1336, 0.4826, 0.7214], ["O", 0.4506, 0.8212, 0.9179], ["O", 0.8266, 0.3837, 0.7935], ["Sr", 0.3456, 0.8895, 0.7546], ["O", 0.6496, 0.8387, 0.9654], ["O", 0.4052, 0.5526, 0.6433], ["Ti", 0.8283, 0.2981, 0.944]]}, "structure_after_r2scan": {"lattice_angstrom": [[9.228, 5.328, 0.0], [-9.228, 5.328, 0.0], [0.0, 0.0, 49.628]], "sites_fractional": [["Si", 0.9996, 0.5007, 0.552], ["Si", 0.1725, 0.8356, 0.5514], ["Si", 0.0056, 0.9999, 0.552], ["Si", 0.169, 0.337, 0.5523], ["Si", 0.3317, 0.6622, 0.5516], ["Si", 0.3378, 0.1677, 0.5524], ["Si", 0.4951, 0.4977, 0.5526], ["Si", 0.6632, 0.8273, 0.5508], ["Si", 0.4997, 0.997, 0.5524], ["Si", 0.6667, 0.3324, 0.5535], ["Si", 0.8317, 0.6657, 0.5538], ["Si", 0.8339, 0.1658, 0.55], ["C", 0.1666, 0.6663, 0.5394], ["C", 0.3363, 0.0017, 0.539], ["C", 0.1697, 0.1685, 0.5405], ["C", 0.332, 0.499, 0.5384], ["C", 0.4987, 0.8308, 0.5395], ["C", 0.5012, 0.333, 0.5399], ["C", 0.6657, 0.6638, 0.5396], ["C", 0.8348, 0.997, 0.5395], ["C", 0.6662, 0.165, 0.5397], ["C", 0.8333, 0.4999, 0.5403], ["C", 0.002, 0.8324, 0.5403], ["C", 0.0004, 0.3341, 0.5394], ["Si", 0.1663, 0.6664, 0.5014], ["Si", 0.3342, 0.0007, 0.5013], ["Si", 0.1677, 0.1673, 0.5018], ["Si", 0.3331, 0.4997, 0.5012], ["Si", 0.4994, 0.8325, 0.5014], ["Si", 0.5002, 0.3332, 0.5019], ["Si", 0.6663, 0.6656, 0.5017], ["Si", 0.8336, 0.9989, 0.5013], ["Si", 0.666, 0.1665, 0.5016], ["Si", 0.8331, 0.5, 0.502], ["Si", 0.0001, 0.8328, 0.5018], ["Si", 0.0003, 0.3341, 0.5014], ["C", 0.1667, 0.5, 0.4889], ["C", 0.3333, 0.8333, 0.4889], ["C", 0.1667, 1.0, 0.4889], ["C", 0.3333, 0.3333, 0.4889], ["C", 0.5, 0.6667, 0.4889], ["C", 0.5, 0.1667, 0.4889], ["C", 0.6667, 0.5, 0.4889], ["C", 0.8333, 0.8333, 0.4889], ["C", 0.6667, 1.0, 0.4889], ["C", 0.8333, 0.3333, 0.4889], ["C", 0.0, 0.6667, 0.4889], ["C", 0.0, 0.1667, 0.4889], ["Si", 0.1667, 0.5, 0.4507], ["Si", 0.3333, 0.8333, 0.4507], ["Si", 0.1667, 1.0, 0.4507], ["Si", 0.3333, 0.3333, 0.4507], ["Si", 0.5, 0.6667, 0.4507], ["Si", 0.5, 0.1667, 0.4507], ["Si", 0.6667, 0.5, 0.4507], ["Si", 0.8333, 0.8333, 0.4507], ["Si", 0.6667, 1.0, 0.4507], ["Si", 0.8333, 0.3333, 0.4507], ["Si", 0.0, 0.6667, 0.4507], ["Si", 0.0, 0.1667, 0.4507], ["C", 0.1667, 0.6667, 0.438], ["C", 0.3333, 0.0, 0.438], ["C", 0.1667, 0.1667, 0.438], ["C", 0.3333, 0.5, 0.438], ["C", 0.5, 0.8333, 0.438], ["C", 0.5, 0.3333, 0.438], ["C", 0.6667, 0.6667, 0.438], ["C", 0.8333, 0.0, 0.438], ["C", 0.6667, 0.1667, 0.438], ["C", 0.8333, 0.5, 0.438], ["C", 0.0, 0.8333, 0.438], ["C", 0.0, 0.3333, 0.438], ["Si", 0.1667, 0.6667, 0.4], ["Si", 0.3333, 0.0, 0.4], ["Si", 0.1667, 0.1667, 0.4], ["Si", 0.3333, 0.5, 0.4], ["Si", 0.5, 0.8333, 0.4], ["Si", 0.5, 0.3333, 0.4], ["Si", 0.6667, 0.6667, 0.4], ["Si", 0.8333, 0.0, 0.4], ["Si", 0.6667, 0.1667, 0.4], ["Si", 0.8333, 0.5, 0.4], ["Si", 0.0, 0.8333, 0.4], ["Si", 0.0, 0.3333, 0.4], ["C", 1.0, 0.5, 0.3874], ["C", 0.1667, 0.8333, 0.3874], ["C", 0.0, 0.0, 0.3874], ["C", 0.1667, 0.3333, 0.3874], ["C", 0.3333, 0.6667, 0.3874], ["C", 0.3333, 0.1667, 0.3874], ["C", 0.5, 0.5, 0.3874], ["C", 0.6667, 0.8333, 0.3874], ["C", 0.5, 1.0, 0.3874], ["C", 0.6667, 0.3333, 0.3874], ["C", 0.8333, 0.6667, 0.3874], ["C", 0.8333, 0.1667, 0.3874], ["Si", 1.0, 0.5, 0.3493], ["Si", 0.1667, 0.8333, 0.3493], ["Si", 0.0, 0.0, 0.3493], ["Si", 0.1667, 0.3333, 0.3493], ["Si", 0.3333, 0.6667, 0.3493], ["Si", 0.3333, 0.1667, 0.3493], ["Si", 0.5, 0.5, 0.3493], ["Si", 0.6667, 0.8333, 0.3493], ["Si", 0.5, 1.0, 0.3493], ["Si", 0.6667, 0.3333, 0.3493], ["Si", 0.8333, 0.6667, 0.3493], ["Si", 0.8333, 0.1667, 0.3493], ["C", 0.1667, 0.6667, 0.3365], ["C", 0.3333, 0.0, 0.3365], ["C", 0.1667, 0.1667, 0.3365], ["C", 0.3333, 0.5, 0.3365], ["C", 0.5, 0.8333, 0.3365], ["C", 0.5, 0.3333, 0.3365], ["C", 0.6667, 0.6667, 0.3365], ["C", 0.8333, 0.0, 0.3365], ["C", 0.6667, 0.1667, 0.3365], ["C", 0.8333, 0.5, 0.3365], ["C", 0.0, 0.8333, 0.3365], ["C", 0.0, 0.3333, 0.3365], ["H", 0.1667, 0.6667, 0.315], ["H", 0.3333, 0.0, 0.315], ["H", 0.1667, 0.1667, 0.315], ["H", 0.3333, 0.5, 0.315], ["H", 0.5, 0.8333, 0.315], ["H", 0.5, 0.3333, 0.315], ["H", 0.6667, 0.6667, 0.315], ["H", 0.8333, 0.0, 0.315], ["H", 0.6667, 0.1667, 0.315], ["H", 0.8333, 0.5, 0.315], ["H", 0.0, 0.8333, 0.315], ["H", 0.0, 0.3333, 0.315], ["Si", 0.9972, 0.4976, 0.9995], ["Si", 0.1673, 0.8406, 0.9983], ["Si", 0.0002, 0.9993, 0.008], ["Si", 0.1613, 0.3266, 0.9995], ["Si", 0.3303, 0.669, 0.0005], ["Si", 0.3437, 0.1715, 0.0003], ["Si", 0.4939, 0.5015, 0.9976], ["Si", 0.663, 0.8309, 0.999], ["Si", 0.4997, 0.0055, 0.0011], ["Si", 0.6705, 0.3372, 0.0002], ["Si", 0.8314, 0.6665, 0.9982], ["Si", 0.8341, 0.1688, 0.0003], ["C", 0.1637, 0.6694, 0.0116], ["C", 0.3334, 0.0016, 0.0132], ["C", 0.1703, 0.1654, 0.013], ["C", 0.3277, 0.4992, 0.012], ["C", 0.5, 0.8359, 0.0125], ["C", 0.504, 0.3398, 0.0125], ["C", 0.6648, 0.667, 0.0114], ["C", 0.8313, 0.9992, 0.012], ["C", 0.6679, 0.1684, 0.0131], ["C", 0.8346, 0.503, 0.0126], ["C", 0.998, 0.8318, 0.0129], ["C", 0.9991, 0.3325, 0.013], ["Si", 0.166, 0.667, 0.0501], ["Si", 0.3334, 0.9999, 0.0508], ["Si", 0.1683, 0.1669, 0.0515], ["Si", 0.332, 0.5, 0.0501], ["Si", 0.4997, 0.8332, 0.0506], ["Si", 0.5015, 0.3351, 0.0503], ["Si", 0.6657, 0.6658, 0.0498], ["Si", 0.8319, 0.9993, 0.0513], ["Si", 0.667, 0.1676, 0.0508], ["Si", 0.8331, 0.5004, 0.0504], ["Si", 0.9996, 0.832, 0.0513], ["Si", 0.9999, 0.334, 0.0506], ["C", 0.1667, 0.5, 0.0633], ["C", 0.3333, 0.8333, 0.0633], ["C", 0.1667, 1.0, 0.0633], ["C", 0.3333, 0.3333, 0.0633], ["C", 0.5, 0.6667, 0.0633], ["C", 0.5, 0.1667, 0.0633], ["C", 0.6667, 0.5, 0.0633], ["C", 0.8333, 0.8333, 0.0633], ["C", 0.6667, 1.0, 0.0633], ["C", 0.8333, 0.3333, 0.0633], ["C", 0.0, 0.6667, 0.0633], ["C", 0.0, 0.1667, 0.0633], ["Si", 0.1667, 0.5, 0.1015], ["Si", 0.3333, 0.8333, 0.1015], ["Si", 0.1667, 1.0, 0.1015], ["Si", 0.3333, 0.3333, 0.1015], ["Si", 0.5, 0.6667, 0.1015], ["Si", 0.5, 0.1667, 0.1015], ["Si", 0.6667, 0.5, 0.1015], ["Si", 0.8333, 0.8333, 0.1015], ["Si", 0.6667, 1.0, 0.1015], ["Si", 0.8333, 0.3333, 0.1015], ["Si", 0.0, 0.6667, 0.1015], ["Si", 0.0, 0.1667, 0.1015], ["C", 0.1667, 0.6667, 0.1142], ["C", 0.3333, 0.0, 0.1142], ["C", 0.1667, 0.1667, 0.1142], ["C", 0.3333, 0.5, 0.1142], ["C", 0.5, 0.8333, 0.1142], ["C", 0.5, 0.3333, 0.1142], ["C", 0.6667, 0.6667, 0.1142], ["C", 0.8333, 0.0, 0.1142], ["C", 0.6667, 0.1667, 0.1142], ["C", 0.8333, 0.5, 0.1142], ["C", 0.0, 0.8333, 0.1142], ["C", 0.0, 0.3333, 0.1142], ["Si", 0.1667, 0.6667, 0.1522], ["Si", 0.3333, 0.0, 0.1522], ["Si", 0.1667, 0.1667, 0.1522], ["Si", 0.3333, 0.5, 0.1522], ["Si", 0.5, 0.8333, 0.1522], ["Si", 0.5, 0.3333, 0.1522], ["Si", 0.6667, 0.6667, 0.1522], ["Si", 0.8333, 0.0, 0.1522], ["Si", 0.6667, 0.1667, 0.1522], ["Si", 0.8333, 0.5, 0.1522], ["Si", 0.0, 0.8333, 0.1522], ["Si", 0.0, 0.3333, 0.1522], ["C", 1.0, 0.5, 0.1648], ["C", 0.1667, 0.8333, 0.1648], ["C", 0.0, 0.0, 0.1648], ["C", 0.1667, 0.3333, 0.1648], ["C", 0.3333, 0.6667, 0.1648], ["C", 0.3333, 0.1667, 0.1648], ["C", 0.5, 0.5, 0.1648], ["C", 0.6667, 0.8333, 0.1648], ["C", 0.5, 1.0, 0.1648], ["C", 0.6667, 0.3333, 0.1648], ["C", 0.8333, 0.6667, 0.1648], ["C", 0.8333, 0.1667, 0.1648], ["Si", 1.0, 0.5, 0.2029], ["Si", 0.1667, 0.8333, 0.2029], ["Si", 0.0, 0.0, 0.2029], ["Si", 0.1667, 0.3333, 0.2029], ["Si", 0.3333, 0.6667, 0.2029], ["Si", 0.3333, 0.1667, 0.2029], ["Si", 0.5, 0.5, 0.2029], ["Si", 0.6667, 0.8333, 0.2029], ["Si", 0.5, 1.0, 0.2029], ["Si", 0.6667, 0.3333, 0.2029], ["Si", 0.8333, 0.6667, 0.2029], ["Si", 0.8333, 0.1667, 0.2029], ["C", 0.1667, 0.6667, 0.2156], ["C", 0.3333, 0.0, 0.2156], ["C", 0.1667, 0.1667, 0.2156], ["C", 0.3333, 0.5, 0.2156], ["C", 0.5, 0.8333, 0.2156], ["C", 0.5, 0.3333, 0.2156], ["C", 0.6667, 0.6667, 0.2156], ["C", 0.8333, 0.0, 0.2156], ["C", 0.6667, 0.1667, 0.2156], ["C", 0.8333, 0.5, 0.2156], ["C", 0.0, 0.8333, 0.2156], ["C", 0.0, 0.3333, 0.2156], ["H", 0.1667, 0.6667, 0.2372], ["H", 0.3333, 0.0, 0.2372], ["H", 0.1667, 0.1667, 0.2372], ["H", 0.3333, 0.5, 0.2372], ["H", 0.5, 0.8333, 0.2372], ["H", 0.5, 0.3333, 0.2372], ["H", 0.6667, 0.6667, 0.2372], ["H", 0.8333, 0.0, 0.2372], ["H", 0.6667, 0.1667, 0.2372], ["H", 0.8333, 0.5, 0.2372], ["H", 0.0, 0.8333, 0.2372], ["H", 0.0, 0.3333, 0.2372], ["O", 0.591, 0.6284, 0.7305], ["Ti", 0.5133, 0.1547, 0.6627], ["Ti", 0.4062, 0.3346, 0.8991], ["Ti", 0.9572, 0.4784, 0.7757], ["Sr", 0.6271, 0.4846, 0.6149], ["Sr", 0.0043, 0.2095, 0.8851], ["O", 0.8417, 0.6752, 0.9659], ["Sr", 0.0755, 0.7422, 0.8314], ["O", 0.1598, 0.8598, 0.9664], ["O", 0.1522, 0.8149, 0.7225], ["O", 0.6419, 0.2653, 0.8444], ["Sr", 0.8913, 0.6729, 0.733], ["Ti", 0.4941, 0.8538, 0.9511], ["O", 0.1062, 0.1354, 0.8378], ["O", 0.3681, 0.2761, 0.8095], ["O", 0.8363, 0.1532, 0.5832], ["O", 0.1393, 0.8395, 0.8824], ["O", 0.9162, 0.0952, 0.7843], ["O", 0.2992, 0.5923, 0.691], ["O", 0.1461, 0.2901, 0.968], ["Sr", 0.0171, 0.7213, 0.6176], ["O", 0.4776, 0.5089, 0.9658], ["O", 0.8361, 0.5012, 0.6394], ["O", 0.1675, 0.3505, 0.5851], ["O", 0.8812, 0.4395, 0.7428], ["O", 0.8635, 0.8919, 0.7375], ["O", 0.3198, 0.6511, 0.5845], ["O", 0.9676, 0.3638, 0.9193], ["O", 0.6618, 0.1827, 0.9249], ["O", 0.3388, 0.1568, 0.5863], ["Sr", 0.6287, 0.1357, 0.7288], ["O", 0.1333, 0.1969, 0.746], ["O", 0.0206, 0.5072, 0.6819], ["Sr", 0.1457, 0.0812, 0.9411], ["O", 0.6838, 0.3299, 0.9674], ["O", 0.0098, 0.5044, 0.586], ["Sr", 0.861, 0.9755, 0.8263], ["O", 0.7163, 0.2399, 0.6719], ["O", 0.0086, 0.6643, 0.7832], ["O", 0.3362, 0.6907, 0.967], ["O", 0.4981, 0.0121, 0.9676], ["O", 0.3637, 0.1137, 0.9179], ["O", 0.2288, 0.2938, 0.9105], ["Sr", 0.237, 0.2467, 0.6237], ["Ti", 0.3368, 0.0059, 0.6058], ["Ti", 0.5141, 0.2092, 0.9408], ["O", 0.9878, 0.4795, 0.9667], ["O", 0.9691, 0.9818, 0.9015], ["Ti", 0.1584, 0.5043, 0.606], ["O", 0.2082, 0.6458, 0.6338], ["O", 0.1945, 0.8507, 0.5845], ["O", 0.8524, 0.1699, 0.847], ["O", 0.8834, 0.7806, 0.8498], ["O", 0.8296, 0.6686, 0.5864], ["O", 0.4221, 0.0657, 0.7576], ["Sr", 0.2557, 0.0705, 0.727], ["O", 0.4233, 0.0656, 0.6933], ["O", 0.7578, 0.5405, 0.692], ["Sr", 0.6578, 0.6416, 0.933], ["O", 0.8524, 0.6673, 0.9031], ["Ti", 0.8211, 0.3139, 0.8352], ["Sr", 0.7064, 0.5034, 0.8665], ["O", 0.4779, 0.4932, 0.5845], ["Sr", 0.4088, 0.005, 0.8811], ["Sr", 0.7939, 0.2717, 0.6184], ["Ti", 0.6619, 0.8148, 0.7257], ["Sr", 0.8648, 0.0937, 0.6769], ["Sr", 0.5233, 0.5563, 0.6849], ["O", 0.0032, 0.0035, 0.5859], ["O", 0.4774, 0.2911, 0.6507], ["Sr", 0.525, 0.1846, 0.7986], ["O", 0.6693, 0.8363, 0.6894], ["O", 0.3933, 0.2335, 0.868], ["Sr", 0.0238, 0.6706, 0.9356], ["O", 0.366, 0.1819, 0.9681], ["O", 0.4796, 0.0222, 0.6361], ["Ti", 0.2843, 0.1549, 0.8372], ["O", 0.1293, 0.2949, 0.6786], ["O", 0.498, 0.5183, 0.889], ["O", 0.8014, 0.0032, 0.6312], ["O", 0.5652, 0.3779, 0.9226], ["Ti", 0.8334, 0.9922, 0.5973], ["O", 0.6664, 0.8349, 0.5846], ["Ti", 0.9659, 0.8315, 0.884], ["Sr", 0.2461, 0.7875, 0.6809], ["Ti", 0.9393, 0.0804, 0.749], ["Sr", 0.1648, 0.2961, 0.7928], ["Ti", 0.1956, 0.4713, 0.6626], ["O", 0.0552, 0.3605, 0.6312], ["Sr", 0.4811, 0.7913, 0.6198], ["O", 0.4879, 0.9861, 0.5854], ["O", 0.6677, 0.3293, 0.586], ["O", 0.9323, 0.4944, 0.8482], ["Ti", 0.8347, 0.4525, 0.6739], ["O", 0.8341, 0.1632, 0.9673], ["O", 0.5543, 0.8849, 0.7412], ["Sr", 0.2314, 0.4766, 0.9379], ["O", 0.2118, 0.9742, 0.6324], ["O", 0.1324, 0.4864, 0.7716], ["O", 0.3059, 0.9976, 0.8302], ["O", 0.8671, 0.1569, 0.7248], ["Sr", 0.0923, 0.4081, 0.7222], ["O", 0.4612, 0.8302, 0.9174], ["O", 0.8136, 0.3288, 0.7975], ["Sr", 0.3016, 0.8004, 0.7567], ["O", 0.6509, 0.8366, 0.9655], ["O", 0.3559, 0.5015, 0.6422], ["Ti", 0.8293, 0.2954, 0.9446]]}, "definitions": "The barrier for holes is the channel's valence edge less the insulator's, and that for electrons is the insulator's conduction edge less the channel's. By our own rule, the glass's valence edge passes over one filled level for every 20 anions, which in oxides usually puts it 0.2 to 0.7 eV under the highest, and with nitrogen can put it further. Its conduction edge passes over up to as many empty levels that are spread over fewer than ten atoms.", "run_times": ["r²SCAN and HSE06 on the channel's crystal (8 atoms): 8 s on 16 vCPUs (Intel Xeon).", "melt, quench and vibrations of the glass with PET-MAD, 6 runs (103 atoms): 1,849 to 2,406 s each on 4 vCPUs (AMD EPYC).", "r²SCAN relaxation of the glass in the DFT code, 6 runs (103 atoms): 170 to 1,278 s each on 16 vCPUs (AMD EPYC, Intel Xeon).", "levels of the glass in the DFT code, once with HSE06 and twice with dielectric-dependent PBE0, 6 runs (103 atoms): 339 to 687 s each on 16 vCPUs (AMD EPYC, Intel Xeon).", "melt and quench of the insulator on the channel with PET-MAD, 10 runs (276 atoms): 1,218 to 10,679 s each on 16 vCPUs (AMD EPYC).", "r²SCAN relaxation of the stack in the DFT code, 10 runs (372 atoms): 248 to 856 s each on 16 vCPUs (AMD EPYC, Intel Xeon)."]}